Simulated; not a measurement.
{"material": "amorphous Hf₅₇La₄₃ oxide", "nominal_atomic_percent": {"Hf": 20.47, "La": 15.44, "O": 64.09}, "how_its_cells_were_made": "The learned potential PET-MAD-S 1.6 cooled 6 melts of about 103 atoms (starting temperature 4400 to 4500 K) at 97 to 99 K/ps, with its pressure corrected to DFT's, to 45% of their starting temperature, and then to 300 K in a few ps. VASP, in r²SCAN+rVV10 without spin, then relaxed each glass's atoms and volume at 0 K. Springs kept the hot anions from pairing. So fast a quench leaves more disorder than a real glass has, and the composition may really crystallise or unmix.", "cell": "Number 6 of 6. One cell's values scatter about the glass's.", "atoms_in_the_cell": {"Hf": 21, "La": 16, "O": 66}, "structure": {"method": "A learned potential's quench, last relaxed in r²SCAN+rVV10 by our DFT code.", "cubic_cell_side_angstrom": 11.283, "positions_angstrom": {"Hf": [[8.19, 2.86, 0.38], [9.71, 1.73, 3.3], [9.78, 5.15, 2.74], [0.04, 4.04, 5.74], [5.9, 1.36, 3.81], [3.21, 6.81, 2.01], [7.84, 7.71, 4.26], [10.75, 9.57, 9.45], [6.44, 7.09, 7.08], [11.06, 0.73, 7.03], [1.43, 3.53, 2.34], [2.96, 7.64, 10.05], [0.04, 8.57, 1.25], [8.15, 1.11, 9.15], [8.67, 7.01, 10.13], [6.53, 4.8, 2.27], [2.34, 1.29, 4.25], [4.08, 2.59, 0.7], [9.55, 4.05, 8.95], [1.2, 6.79, 4.38], [6.04, 8.04, 1.09]], "La": [[0.03, 9.97, 4.34], [2.37, 10.23, 7.85], [8.05, 10.68, 1.15], [10.28, 7.29, 6.95], [5.21, 2.17, 7.45], [0.52, 5.48, 10.96], [4.2, 9.16, 4.67], [3.53, 10.58, 1.08], [7.69, 4.11, 5.8], [5.71, 5.18, 10.09], [7.76, 10.86, 6.01], [5.82, 9.64, 9.28], [3.19, 6.23, 7.19], [0.13, 1.17, 11.18], [3.96, 4.28, 4.62], [2.27, 2.88, 8.88]], "O": [[5.61, 5.29, 6.39], [6.58, 0.31, 8.21], [6.8, 9.02, 7.3], [10.18, 9.84, 2.23], [9.26, 8.37, 8.69], [6.13, 3.56, 0.74], [3.7, 8.67, 6.84], [1.26, 8.37, 9.05], [1.73, 5.49, 2.7], [7.21, 1.23, 11.0], [8.35, 3.67, 2.22], [4.45, 3.21, 9.99], [7.84, 0.87, 3.23], [9.33, 10.91, 10.13], [6.05, 3.53, 3.82], [3.58, 9.55, 9.97], [9.16, 0.98, 7.44], [7.94, 5.83, 3.46], [9.17, 8.95, 5.03], [7.41, 6.25, 8.71], [6.86, 1.87, 5.68], [10.96, 9.97, 7.38], [7.62, 3.11, 8.45], [1.43, 0.27, 5.75], [4.31, 8.43, 2.34], [10.9, 3.93, 1.51], [9.48, 2.33, 10.14], [0.58, 0.53, 8.93], [3.21, 6.71, 4.51], [5.81, 10.82, 4.62], [8.56, 4.71, 10.68], [6.9, 6.2, 0.8], [10.4, 6.67, 1.69], [4.85, 7.15, 8.77], [0.64, 10.12, 0.02], [0.47, 2.62, 7.03], [9.73, 4.49, 6.95], [10.28, 8.09, 10.9], [10.07, 0.63, 4.96], [4.13, 1.79, 5.0], [10.25, 5.96, 9.17], [1.1, 5.66, 6.24], [0.83, 8.26, 5.62], [5.06, 1.13, 1.9], [2.45, 5.78, 9.39], [4.63, 5.45, 2.48], [7.33, 8.42, 10.76], [9.85, 3.46, 4.33], [2.72, 10.86, 3.37], [6.07, 7.78, 5.04], [0.18, 3.63, 9.66], [3.51, 0.92, 8.1], [10.66, 5.85, 4.41], [3.23, 2.71, 2.68], [3.4, 3.86, 7.08], [2.33, 3.85, 0.54], [7.32, 8.6, 2.51], [9.48, 1.42, 1.28], [4.37, 6.94, 0.21], [5.69, 9.96, 0.51], [1.31, 8.22, 2.91], [8.15, 6.6, 6.07], [0.56, 1.59, 2.82], [1.56, 3.37, 4.49], [1.87, 7.45, 0.49], [2.8, 1.23, 0.05]]}}, "density": {"method": "The volume that VASP's r²SCAN+rVV10 gave after the learned potential's quench.", "known_error": "It was 4% from the measured density (root mean square) in 45 oxide glasses and dense films.", "g_per_cm3": 8.12}, "thermal_conductivity": {"method": "Calculated by the harmonic theory of Allen and Feldman, in r²SCAN+rVV10 without spin, by our plane-wave PAW DFT code. That relaxed the cell's atoms again at its volume, to 0.003 eV/Å, and found its force constants by perturbation theory, at 500 eV and Γ. They were interpolated to 4×4×4 wavevectors, with the long-ranged forces of the Born charges. A mode's diffusivity sums its couplings to the others by the heat flux, and we gave that sum's delta function a Gaussian's standard deviation of 0.92 meV, which is four spacings of the lower half of the modes. The modes have Bose–Einstein statistics, and the structure is frozen at every temperature. Anharmonicity, the long free paths of sound waves, any electrons' heat and a film's interfaces are left out.", "known_error": "It usually reads low, and it failed its check on films. For about 55 bulk oxide glasses at room temperature, it gave a median 0.8 of the measured value, and 0.65 to 1.1 for eight in ten. About a quarter of those were measured as diffusivities, which we multiplied by our own heat capacities. For 19 oxide and nitride films the median was 0.8 too, but that range was 0.5 to 1.6, and it predicted the changes between one laboratory's films no better than assuming none. In–Zn and In–Ga–Zn oxides read 0.45 to 0.75, and no oxide of Hf or Zr could be checked. Other temperatures are nearly unchecked, and the cold values can be much lower still, as Si₃N₄'s was at 100 K.", "cautions": ["Some of these results are doubtful; see the notes after them."], "at_300_k_w_per_m_k": 0.82, "along_x_y_and_z_at_300_k_w_per_m_k": [0.826, 0.838, 0.796], "by_temperature_w_per_m_k": {"100 K": 0.457, "150 K": 0.6, "200 K": 0.701, "250 K": 0.772, "300 K": 0.82, "400 K": 0.879, "500 K": 0.91, "600 K": 0.929}, "notes_on_the_results": {"cautions": ["In this cell, some interpolated modes away from Γ are imaginary, and are left out."]}}, "dielectric_response": {"method": "Perturbation theory in r²SCAN+rVV10 by our DFT code, on a shifted 2×2×2 mesh, with the ions' part from the harmonic modes at Γ. One soft mode can dominate that part in a cell.", "known_error": "These weren't themselves checked against measurements. In 356 oxide cells both constants were a median 2% above those of a method in VASP, whose static constant erred by about 25% against measured oxides. That one was 1.6 to 1.8 times too high for five of nine films with much La or Zr, and only 0.4 to 0.6 of the four highest measured constants, those of Nb₂O₅, SrTa₂O₆, LaLuO₃ and a bismuth borate.", "electronic_dielectric_constant": 4.39, "static_dielectric_constant": 37.1, "mean_born_charges_e": {"Hf": 4.9, "La": 4.24, "O": -2.59}}, "run_times": ["r²SCAN+rVV10 relaxation, perturbation theory with a field and Allen–Feldman sums in our DFT code (103 atoms): 869 s on 16 vCPUs (AMD EPYC)."]}